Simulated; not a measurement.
{"formula": "Pd3B", "space_group": "Pnma", "property": "core-level shift in X-ray photoemission", "of": {"line": "B 1s", "reference": "ZrB₂, in space group 191"}, "method": {"name": "r²SCAN without spin–orbit coupling, with a core electron lifted to the Fermi level on one atom in a supercell of 64 atoms, and the valence electrons relaxed (ΔSCF). Our own script subtracts the reference crystal's result", "program": "VASP 6.6.1", "known_error": "In our tests on 43 lines of metals it missed the measured shifts by 0.3 eV on average, and Pd's and Pt's in intermetallics were about 0.6 too high."}, "notes": ["A positive shift is a higher binding energy than the reference's. The initial-state part is from the level's depth in the ground state, and the screening part is positive where the hole is screened less well than in the reference. Satellites, vibrations and surfaces are left out.", "The level's depth is from the crystal's own cell, and the screening part from two runs of the supercell with the same settings, with the hole and without. There the hole's atom is a species of its own, and the others may have softer PAW files.", "The reference was calculated at its measured structure."], "structure": {"cell": {"a": 5.483, "b": 7.629, "c": 4.862}, "sites": [["Pd", "4c", 0.0387, 0.25, 0.1587], ["Pd", "8d", 0.1791, 0.0718, 0.6762], ["B", "4c", 0.3886, 0.25, 0.9349]], "relaxed_in": "r²SCAN", "starting_structure": "a measured one from the Crystallography Open Database"}, "values": {"binding_energy_from_the_fermi_level_eV": 188.55, "binding_energy_shift_eV": 0.65, "initial_state_part_eV": 1.06, "screening_part_eV": -0.42, "counted_from": "the Fermi level", "reference_counted_from": "the Fermi level"}, "ground_state": {"method": "r²SCAN", "program": "our DFT code", "energy_above_hull_meV_per_atom": 0, "magnetic_order": "none"}, "run_times": {"this_property": ["VASP, r²SCAN ground state with its core levels, 2 runs: 29 s (3 atoms, 8,379 k-points) and 4.0 min (16 atoms, 420 k-points) on 16 vCPUs.", "VASP, r²SCAN ΔSCF core-level binding energy from a ground state and a core-hole run, 2 runs: 12 min (81 atoms, 48 k-points) and 20 min (64 atoms, 32 k-points) on 16 vCPUs.", "Together these used 9.7 vCPU-hours.", "Its runs, timed or not, include those on its reference."]}}